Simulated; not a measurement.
{"title": "Sb in place of As, by its depth in GaAs(110), strained by −3.0% in its plane", "sort": "surface segregation", "process": "epitaxy on GaAs from the vapour, or its doping, pretreatment or contamination", "equation": "Sb (deep) + As (shallow) → Sb (shallow) + As (deep)", "surface": "GaAs(110), strained by −3.0% in its plane: unreconstructed, and the face of cleavage rather than the usual one of growth. It is clean.", "series": [{"series": "surface segregation, as the strain changes (dopant: Sb; its sublattice: anion sites; crystal: GaAs; face: (110); cover: none)", "what_changes": "the strain", "here": "strained by −3.0% in its plane"}, {"series": "surface segregation, as the face changes (dopant: Sb; its sublattice: anion sites; crystal: GaAs; cover: none; strain: strained by −3.0% in its plane)", "what_changes": "the face", "here": "(110)"}, {"series": "surface segregation, as the dopant changes (its sublattice: anion sites; crystal: GaAs; face: (110); cover: none; strain: strained by −3.0% in its plane)", "what_changes": "the dopant", "here": "Sb"}], "method": {"slab": "The slab has 9 atomic layers, and was built, before its strain, at the bulk's r²SCAN+rVV10 lattice constants. Its lowest layer is held, as is the underside's ending of H. The top's reconstruction and cover were chosen, and weren't tested against others. The dopant was relaxed from the lattice's sites. No other form, such as an interstitial, was searched for. For this record DFT relaxed all but the 24 held atoms of the slab's 120 (Ga₅₄SbAs₅₃H₁₂), in a periodic cell of 11.62 by 10.96 Å at 90° (1.27 nm²) that is 30 Å high.", "dft": "Plane-wave PAW DFT in our DFT code, with a cutoff of 510 eV (around which the plane waves fade out), a 2×2 mesh of k-points shifted from Γ by 0.5 and 0.5 of a step, Gaussian smearing of 0.02 eV and a dipole correction. Structures were converged on r²SCAN+rVV10's own forces, to 0.03 eV/Å unless a doubt says otherwise, by our optimiser, in which a learned potential only chooses the next point. Each energy is then a single point with a search for lower electronic states, magnetic ones included. The values in HSE06-D3(BJ), rev-vdW-DF2, RPBE and ωB97M-V are such single points on r²SCAN+rVV10's structures, and not those methods' own minima or saddles. RPBE has no dispersion term, so can put a state that dispersion binds, as it does a large adsorbed molecule, far too high.", "search": "Each slab was relaxed by DFT from the built lattice, with no search for rebuilt forms, so a lower form may exist."}, "known_errors": ["This sort of step missed our check against measurements. Against 6 measured segregation enthalpies on Si(001) and Ge(001), r²SCAN+rVV10 was off by 0.29 eV on average (53% of their mean size), and too low in 4. On the same structures the error was 0.30 eV (53%) in HSE06-D3(BJ), 0.26 eV (47%) in rev-vdW-DF2, 0.28 eV (51%) in RPBE. Of 9 differences over 0.3 eV between those cases, r²SCAN+rVV10 had the right sign in 8, and was off by 0.39 eV (72%) on average. The references are all one laboratory's, from growth that may not have reached equilibrium, and no compound was checked.", "On our structures, mostly of non-metals, VASP's single points repeated 133 of r²SCAN+rVV10's barriers to 0.008 eV on average (1% of their mean size), and 159 reaction energies to 0.012 eV (1%). A finer k-mesh moved such values by under 0.01 eV on average (under 1%), and by 0.17 eV at most.", "Segregation energies can depend more on the k-mesh than that average, where the dopant gives a carrier. A dopant can also give its carrier to the surface's own states, and its energy then needn't have levelled off by the deep reference's layer.", "Energies are electronic ones, extrapolated to no smearing, with no zero-point, thermal or entropy terms and no spin–orbit coupling. They hold for this slab and coverage, and the slab's size wasn't varied for this case."], "values": [{"quantity": "segregation energy to the top atomic layer", "definition": "The neutral slab's energy with the Sb atom there, less that with it in the sixth atomic layer, so it's negative where the shallower site is favoured. There is one Sb atom to 127 Å² of the face, so neither state is the dilute bulk's.", "eV": {"r²SCAN+rVV10": -0.5, "HSE06-D3(BJ)": -0.43, "rev-vdW-DF2": -0.49, "RPBE": -0.5, "ωB97M-V": -0.46}, "agreement": "The slab's 4 methods with dispersion agree on the sign, and span 0.07 eV, or 14% of r²SCAN+rVV10's value. RPBE, without dispersion, has the same sign as r²SCAN+rVV10."}, {"quantity": "segregation energy to the second atomic layer", "definition": "As for the value before, at this site.", "eV": {"r²SCAN+rVV10": -0.1, "HSE06-D3(BJ)": -0.08, "rev-vdW-DF2": -0.11, "RPBE": -0.1, "ωB97M-V": -0.08}, "agreement": "The slab's 4 methods with dispersion agree on the sign, and span 0.03 eV. RPBE, without dispersion, has the same sign as r²SCAN+rVV10."}, {"quantity": "segregation energy to the third atomic layer", "definition": "As for the value before, at this site.", "eV": {"r²SCAN+rVV10": -0.11, "HSE06-D3(BJ)": -0.11, "rev-vdW-DF2": -0.11, "RPBE": -0.12, "ωB97M-V": -0.11}, "agreement": "The slab's 4 methods with dispersion agree on the sign, and span 0.00 eV, or 0% of r²SCAN+rVV10's value. RPBE, without dispersion, has the same sign as r²SCAN+rVV10."}, {"quantity": "segregation energy to the fourth atomic layer", "definition": "As for the value before, at this site.", "eV": {"r²SCAN+rVV10": -0.01, "HSE06-D3(BJ)": -0.01, "rev-vdW-DF2": -0.01, "RPBE": -0.01, "ωB97M-V": -0.01}, "agreement": "The slab's 4 methods with dispersion agree on the sign, and span 0.00 eV."}], "states": {"about": "All of these are r²SCAN+rVV10's, unless a key names another method. An atom's number is its place in the cell, and a bonded neighbour is any atom within about 1.3 times the sum of the covalent radii, which at a saddle can be a mere contact. A slab's gap and edges are those of the whole thin slab at its k-points, surface states and underside included, so they aren't the material's own. Those points omit Γ, so they can overstate even the slab's gap, and serve only to compare states. The dipole is the whole cell's, and is positive where its positive end is on top.", "each": [{"state": "Sb in the top atomic layer", "formula": "Ga₅₄SbAs₅₃H₁₂", "forms_relaxed_by_dft": 1, "bonded_neighbours_Å": {"Sb4": "Ga7 2.56, Ga8 2.56, Ga16 2.68"}, "bader_charges_e": {"Sb4": -0.27}, "gap_eV": {"r²SCAN+rVV10": 1.44, "HSE06-D3(BJ)": 1.81}, "band_edges_from_the_vacuum_eV": {"r²SCAN+rVV10": {"highest_filled": -5.15, "lowest_empty": -3.71}, "HSE06-D3(BJ)": {"highest_filled": -5.31, "lowest_empty": -3.5}}, "dipole_e_Å": -0.09, "positions_Å": "Sb4 1.94 3.77 24.12; Ga7 -0.07 5.06 23.18; Ga8 3.94 5.06 23.18; Ga16 1.94 2.70 21.66"}, {"state": "Sb in the second atomic layer", "formula": "Ga₅₄SbAs₅₃H₁₂", "forms_relaxed_by_dft": 1, "bonded_neighbours_Å": {"Sb20": "Ga23 2.56, Ga22 2.56, Ga8 2.57, Ga32 2.59"}, "bader_charges_e": {"Sb20": -0.4}, "gap_eV": {"r²SCAN+rVV10": 1.42, "HSE06-D3(BJ)": 1.79}, "band_edges_from_the_vacuum_eV": {"r²SCAN+rVV10": {"highest_filled": -5.14, "lowest_empty": -3.73}, "HSE06-D3(BJ)": {"highest_filled": -5.3, "lowest_empty": -3.51}}, "dipole_e_Å": -0.1, "positions_Å": "Ga8 3.87 4.82 23.32; Sb20 3.87 6.73 21.60; Ga22 1.85 8.28 21.69; Ga23 5.90 8.28 21.69; Ga32 3.87 5.35 19.40"}, {"state": "Sb in the third atomic layer", "formula": "Ga₅₄SbAs₅₃H₁₂", "forms_relaxed_by_dft": 1, "bonded_neighbours_Å": {"Sb28": "Ga31 2.54, Ga32 2.54, Ga40 2.58, Ga16 2.61"}, "bader_charges_e": {"Sb28": -0.43}, "gap_eV": {"r²SCAN+rVV10": 1.4, "HSE06-D3(BJ)": 1.77}, "band_edges_from_the_vacuum_eV": {"r²SCAN+rVV10": {"highest_filled": -5.15, "lowest_empty": -3.75}, "HSE06-D3(BJ)": {"highest_filled": -5.31, "lowest_empty": -3.54}}, "dipole_e_Å": -0.11, "positions_Å": "Ga16 1.94 2.63 21.83; Sb28 1.94 3.95 19.57; Ga31 -0.09 5.48 19.47; Ga32 3.97 5.48 19.47; Ga40 1.94 2.60 17.38"}, {"state": "Sb in the fourth atomic layer", "formula": "Ga₅₄SbAs₅₃H₁₂", "forms_relaxed_by_dft": 1, "bonded_neighbours_Å": {"Sb44": "Ga47 2.53, Ga46 2.53, Ga32 2.56, Ga56 2.56"}, "bader_charges_e": {"Sb44": -0.41}, "gap_eV": {"r²SCAN+rVV10": 1.41, "HSE06-D3(BJ)": 1.78}, "band_edges_from_the_vacuum_eV": {"r²SCAN+rVV10": {"highest_filled": -5.14, "lowest_empty": -3.73}, "HSE06-D3(BJ)": {"highest_filled": -5.3, "lowest_empty": -3.52}}, "dipole_e_Å": -0.11, "positions_Å": "Ga32 3.87 5.32 19.61; Sb44 3.87 6.72 17.47; Ga46 1.84 8.24 17.50; Ga47 5.90 8.24 17.50; Ga56 3.87 5.33 15.32"}, {"state": "Sb in the sixth atomic layer", "formula": "Ga₅₄SbAs₅₃H₁₂", "forms_relaxed_by_dft": 1, "bonded_neighbours_Å": {"Sb68": "Ga70 2.53, Ga71 2.53, Ga80 2.56, Ga56 2.56"}, "bader_charges_e": {"Sb68": -0.42}, "gap_eV": {"r²SCAN+rVV10": 1.4, "HSE06-D3(BJ)": 1.77}, "band_edges_from_the_vacuum_eV": {"r²SCAN+rVV10": {"highest_filled": -5.14, "lowest_empty": -3.74}, "HSE06-D3(BJ)": {"highest_filled": -5.3, "lowest_empty": -3.53}}, "dipole_e_Å": -0.11, "positions_Å": "Ga56 3.87 5.33 15.57; Sb68 3.87 6.73 13.43; Ga70 1.84 8.24 13.40; Ga71 5.91 8.24 13.40; Ga80 3.87 5.33 11.28"}]}, "run_times": ["r²SCAN+rVV10 relaxation in our DFT code, with the learned potential PET-MAD choosing the steps, 5 runs (120 atoms): 135 to 272 s each on 16 vCPUs (AMD EPYC, Intel Xeon).", "r²SCAN+rVV10 single point in our DFT code, with a search for lower electronic states, 5 runs (120 atoms): 213 to 832 s each on 16 vCPUs (AMD EPYC, Intel Xeon).", "rev-vdW-DF2 single point in our DFT code, with a search for lower electronic states, 5 runs (120 atoms): 162 to 442 s each on 16 vCPUs (AMD EPYC, Intel Xeon).", "RPBE single point in our DFT code, with a search for lower electronic states, 5 runs (120 atoms): 162 to 323 s each on 16 vCPUs (AMD EPYC, Intel Xeon).", "HSE06-D3(BJ) single point in our DFT code, with a search for lower electronic states, 2 runs (120 atoms): 34 to 35 s each on one H100.", "ωB97M-V single point in our DFT code, with a search for lower electronic states (120 atoms): 2,965 s on 32 vCPUs (AMD EPYC).", "HSE06-D3(BJ) single point in our DFT code, with a search for lower electronic states, 3 runs (120 atoms): 613 to 792 s each on 32 vCPUs (AMD EPYC, Intel Xeon).", "ωB97M-V single point in our DFT code, with a search for lower electronic states, 4 runs (120 atoms): 82 to 87 s each on one H100."]}